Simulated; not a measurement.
{"material": "amorphous Si₃₈Al₃₇Ca₂₅ oxide", "nominal_atomic_percent": {"Al": 14.42, "Ca": 9.75, "O": 61.01, "Si": 14.81}, "how_its_cells_were_made": "The learned potential PET-MAD-S 1.6 cooled 6 melts of about 100 atoms (starting temperature 4100 to 4300 K) at 90 to 94 K/ps, with its pressure corrected to DFT's, to 45% of their starting temperature, and then to 300 K in a few ps. VASP, in r²SCAN+rVV10 without spin, then relaxed each glass's atoms and volume at 0 K. Springs kept the hot anions from pairing. So fast a quench leaves more disorder than a real glass has, and the composition may really crystallise or unmix.", "cell": "Number 4 of 6. One cell's values scatter about the glass's.", "atoms_in_the_cell": {"Al": 14, "Ca": 10, "O": 61, "Si": 15}, "structure": {"method": "A learned potential's quench, last relaxed in r²SCAN+rVV10 by our DFT code.", "cubic_cell_side_angstrom": 10.951, "positions_angstrom": {"Al": [[10.26, 6.04, 6.8], [10.48, 5.95, 3.61], [10.09, 3.31, 8.36], [1.65, 2.23, 5.2], [5.18, 1.75, 8.7], [5.71, 5.83, 6.75], [6.92, 1.55, 4.25], [9.76, 1.7, 10.9], [0.96, 7.43, 1.46], [0.37, 8.67, 7.79], [5.23, 3.95, 2.65], [2.21, 8.85, 10.01], [3.91, 0.78, 3.54], [10.68, 3.03, 2.8]], "Ca": [[8.4, 4.18, 5.28], [7.99, 8.56, 8.06], [8.23, 4.06, 1.24], [5.37, 9.91, 0.19], [1.55, 3.95, 10.72], [7.34, 4.18, 8.75], [9.28, 9.33, 2.76], [4.54, 3.22, 5.9], [3.31, 10.32, 6.67], [2.68, 6.93, 5.41]], "O": [[10.01, 7.51, 7.64], [9.79, 10.84, 5.55], [4.92, 3.46, 9.05], [5.34, 3.11, 1.11], [5.49, 0.38, 4.31], [1.24, 3.63, 2.05], [1.08, 5.78, 6.83], [4.38, 1.22, 7.29], [6.98, 9.29, 4.81], [2.06, 8.68, 8.3], [3.7, 8.16, 10.61], [7.64, 7.31, 1.77], [6.94, 1.82, 8.63], [1.6, 0.44, 1.85], [2.88, 5.02, 8.62], [1.97, 8.68, 2.07], [3.64, 4.61, 2.88], [6.52, 5.13, 2.42], [0.38, 10.08, 3.72], [4.87, 7.03, 1.76], [4.18, 5.53, 6.03], [6.08, 7.02, 4.09], [9.96, 1.94, 7.32], [9.37, 4.65, 7.46], [8.82, 8.08, 10.41], [10.48, 9.62, 9.05], [6.62, 7.37, 6.57], [0.78, 9.06, 6.1], [9.72, 6.12, 5.15], [2.9, 2.13, 0.26], [6.19, 7.58, 10.59], [7.71, 0.31, 3.26], [1.43, 0.58, 5.87], [10.47, 7.27, 2.45], [2.2, 3.38, 6.45], [2.96, 10.32, 3.85], [1.34, 5.69, 3.79], [6.06, 9.4, 2.28], [7.98, 1.82, 5.59], [4.43, 0.76, 1.86], [1.85, 5.92, 1.23], [9.33, 3.18, 9.95], [6.07, 3.0, 3.9], [2.39, 10.53, 10.45], [8.63, 0.56, 10.25], [0.16, 2.53, 4.38], [3.2, 2.11, 4.34], [8.3, 10.87, 7.56], [5.03, 1.05, 10.33], [9.66, 4.5, 3.01], [0.67, 8.04, 10.72], [4.44, 8.57, 5.62], [7.9, 5.59, 10.61], [5.52, 5.9, 8.5], [10.17, 9.88, 0.89], [0.77, 3.82, 8.62], [6.63, 4.38, 6.56], [4.29, 5.51, 10.69], [0.54, 1.59, 10.61], [6.67, 10.07, 9.27], [9.63, 2.26, 1.61]], "Si": [[0.39, 10.43, 5.33], [4.41, 4.96, 9.16], [9.02, 0.95, 6.51], [10.22, 9.02, 10.52], [7.7, 7.09, 0.12], [5.93, 8.12, 5.3], [1.77, 4.49, 7.53], [4.48, 1.84, 0.66], [4.7, 7.02, 0.16], [1.8, 0.84, 0.29], [6.27, 6.73, 2.54], [6.48, 10.22, 3.54], [2.1, 4.93, 2.55], [1.76, 10.07, 2.81], [7.62, 0.39, 9.02]]}}, "density": {"method": "The volume that VASP's r²SCAN+rVV10 gave after the learned potential's quench.", "known_error": "It was 4% from the measured density (root mean square) in 45 oxide glasses and dense films.", "g_per_cm3": 2.75}, "thermal_conductivity": {"method": "Calculated by the harmonic theory of Allen and Feldman, in r²SCAN+rVV10 without spin, by our plane-wave PAW DFT code. That relaxed the cell's atoms again at its volume, to 0.003 eV/Å, and found its force constants by perturbation theory, at 500 eV and Γ. They were interpolated to 4×4×4 wavevectors, with the long-ranged forces of the Born charges. A mode's diffusivity sums its couplings to the others by the heat flux, and we gave that sum's delta function a Gaussian's standard deviation of 1.3 meV, which is four spacings of the lower half of the modes. The modes have Bose–Einstein statistics, and the structure is frozen at every temperature. Anharmonicity, the long free paths of sound waves, any electrons' heat and a film's interfaces are left out.", "known_error": "It usually reads low, and it failed its check on films. For about 55 bulk oxide glasses at room temperature, it gave a median 0.8 of the measured value, and 0.65 to 1.1 for eight in ten. About a quarter of those were measured as diffusivities, which we multiplied by our own heat capacities. For 19 oxide and nitride films the median was 0.8 too, but that range was 0.5 to 1.6, and it predicted the changes between one laboratory's films no better than assuming none. In–Zn and In–Ga–Zn oxides read 0.45 to 0.75, and no oxide of Hf or Zr could be checked. Other temperatures are nearly unchecked, and the cold values can be much lower still, as Si₃N₄'s was at 100 K.", "at_300_k_w_per_m_k": 0.951, "along_x_y_and_z_at_300_k_w_per_m_k": [0.892, 1.01, 0.952], "by_temperature_w_per_m_k": {"100 K": 0.483, "150 K": 0.672, "200 K": 0.799, "250 K": 0.887, "300 K": 0.951, "400 K": 1.04, "500 K": 1.09, "600 K": 1.12}}, "dielectric_response": {"method": "Perturbation theory in r²SCAN+rVV10 by our DFT code, on a shifted 2×2×2 mesh, with the ions' part from the harmonic modes at Γ. One soft mode can dominate that part in a cell.", "known_error": "These weren't themselves checked against measurements. In 356 oxide cells both constants were a median 2% above those of a method in VASP, whose static constant erred by about 25% against measured oxides. That one was 1.6 to 1.8 times too high for five of nine films with much La or Zr, and only 0.4 to 0.6 of the four highest measured constants, those of Nb₂O₅, SrTa₂O₆, LaLuO₃ and a bismuth borate.", "electronic_dielectric_constant": 2.6, "static_dielectric_constant": 7.59, "mean_born_charges_e": {"Al": 2.59, "Ca": 2.37, "O": -1.75, "Si": 3.1}}, "run_times": ["r²SCAN+rVV10 relaxation, perturbation theory with a field and Allen–Feldman sums in our DFT code (100 atoms): 383 s on 16 vCPUs (AMD EPYC)."]}